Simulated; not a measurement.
{"series": "Ions by the loss of Cl from TaEtClₙ, in the gas", "what_changes": "the number of Cl ligands, n", "about": "These values are gathered from the members' own records, and the series may have further members that aren't given here. A pair of members is compared in the methods that have both. The methods disagree on it if two put it in opposite orders, each by more than any stated margin, and it's otherwise too close to tell if one is within that margin. Signs are counted likewise. A percentage is null where the mean size is within the margin. Agreement between methods doesn't show that they're right.", "quantities": [{"quantity": "the threshold at 0 K of dissociative attachment, with the electron on what is lost, in eV", "methods_and_checks": ["A threshold is the least energy that an electron has to bring for the parts at rest, with no barrier or resonance calculated, and a negative one means that the step gives out energy. Single points in PySCF, in a triple-zeta basis with diffuse functions (quadruple zeta for CCSD(T)), on ωB97X-D3(BJ) structures, with a shared spin–orbit shift and, unless the value is vertical, zero-point energy. A member may never have been made. Each ion has the lowest form that any start reached. Other isomers weren't searched for, and may lie lower. Thresholds of attachment aren't checked against measurements."], "members": [{"member": "e⁻ + TaEtCl → TaEt + Cl⁻", "note": "TaEtCl has 2 further Ta–H contacts at a bonding distance (2.09 Å). The methods disagree on the spin of TaEtCl: the quartet is lower in PBE0-D3(BJ), by up to 0.05 eV. The relaxed TaEtCl is taken as the doublet in every method. In the reference determinant of CCSD(T), TaEtCl is a mixture of spins (⟨S²⟩ is 1.05, against 0.75 for a pure doublet), which makes CCSD(T) less sure.", "ωB97M-V": 1.61, "PBE0-D3(BJ)": 1.72, "r²SCAN-D4": 1.9, "B2GP-PLYP-D3(BJ)": 1.7, "CCSD(T)": 1.62}, {"member": "e⁻ + TaEtCl2 → TaEtCl + Cl⁻", "note": "TaEtCl has 2 further Ta–H contacts at a bonding distance (2.09 Å). The methods disagree on the spin of TaEtCl: the quartet is lower in PBE0-D3(BJ), by up to 0.05 eV. The relaxed TaEtCl is taken as the doublet in every method. The singlet of TaEtCl2 lies too close to its triplet to be sure of its spin. Its own record has more doubts.", "ωB97M-V": 1.08, "PBE0-D3(BJ)": 1.32, "r²SCAN-D4": 1.29, "B2GP-PLYP-D3(BJ)": 1.25, "CCSD(T)": 1.16}, {"member": "e⁻ + TaEtCl3 → TaEtCl2 + Cl⁻", "note": "The singlet of TaEtCl2 lies too close to its triplet to be sure of its spin.", "ωB97M-V": 1.11, "PBE0-D3(BJ)": 1.14, "r²SCAN-D4": 1.17, "B2GP-PLYP-D3(BJ)": 1.23, "CCSD(T)": 1.1}, {"member": "e⁻ + TaEtCl4 → TaEtCl3 + Cl⁻", "ωB97M-V": 0.2, "PBE0-D3(BJ)": 0.34, "r²SCAN-D4": 0.41, "B2GP-PLYP-D3(BJ)": 0.45, "CCSD(T)": 0.34}], "agreement": {"margin": 0.05, "all methods": {"on_each_member's_sign": {"agree": 4, "disagree": 0}, "on_each_pair's_order": {"agree": 5, "disagree": 0, "too_close_to_tell": 1}}, "PBE0-D3(BJ) against ωB97M-V": {"on_each_member's_sign": {"agree": 4, "disagree": 0}, "on_each_pair's_order": {"agree": 5, "disagree": 0, "too_close_to_tell": 1}, "mean_difference": 0.13, "mean_absolute_difference_as_percent_of_the_mean_size": 13.0, "mean_absolute_difference_in_changes_between_members_as_percent_of_their_mean_size": 15.5}, "r²SCAN-D4 against ωB97M-V": {"on_each_member's_sign": {"agree": 4, "disagree": 0}, "on_each_pair's_order": {"agree": 5, "disagree": 0, "too_close_to_tell": 1}, "mean_difference": 0.192, "mean_absolute_difference_as_percent_of_the_mean_size": 19.2, "mean_absolute_difference_in_changes_between_members_as_percent_of_their_mean_size": 16.2}, "B2GP-PLYP-D3(BJ) against ωB97M-V": {"on_each_member's_sign": {"agree": 4, "disagree": 0}, "on_each_pair's_order": {"agree": 5, "disagree": 0, "too_close_to_tell": 1}, "mean_difference": 0.157, "mean_absolute_difference_as_percent_of_the_mean_size": 15.7, "mean_absolute_difference_in_changes_between_members_as_percent_of_their_mean_size": 12.4}, "CCSD(T) against ωB97M-V": {"on_each_member's_sign": {"agree": 4, "disagree": 0}, "on_each_pair's_order": {"agree": 5, "disagree": 0, "too_close_to_tell": 1}, "mean_difference": 0.055, "mean_absolute_difference_as_percent_of_the_mean_size": 6.0, "mean_absolute_difference_in_changes_between_members_as_percent_of_their_mean_size": 12.2}}}, {"quantity": "the threshold at 0 K of dissociative ionisation, in eV", "methods_and_checks": ["A threshold is the least energy that an electron has to bring for the parts at rest, with no barrier or resonance calculated, and a negative one means that the step gives out energy. Single points in PySCF, in a triple-zeta basis with diffuse functions (quadruple zeta for CCSD(T)), on ωB97X-D3(BJ) structures, with a shared spin–orbit shift and, unless the value is vertical, zero-point energy. A member may never have been made. Each ion has the lowest form that any start reached. Other isomers weren't searched for, and may lie lower. The check that follows covers only the members that are marked as within it. On 16 measured thresholds of dissociative ionisation (of halomethanes, three hydrides and three carbonyls), ωB97M-V is off by a mean of 0.25 eV (2.1%), which passes the limit of 3% that was set beforehand, as do its trends."], "members": [{"member": "e⁻ + TaEtCl → TaEt⁺ (rearranged) + Cl + 2 e⁻", "note": "TaEtCl has 2 further Ta–H contacts at a bonding distance (2.09 Å). TaEt⁺ has 1 new Ta–C contact at a bonding distance (2.53 Å) and 1 new Ta–H contact at a bonding distance (2.18 Å). So this value isn't comparable with an intact ion's. The methods disagree on the spin of TaEtCl: the quartet is lower in PBE0-D3(BJ), by up to 0.05 eV. The relaxed TaEtCl is taken as the doublet in every method. In the reference determinant of CCSD(T), TaEtCl is a mixture of spins (⟨S²⟩ is 1.05, against 0.75 for a pure doublet), which makes CCSD(T) less sure.", "ωB97M-V": 11.9, "PBE0-D3(BJ)": 11.61, "r²SCAN-D4": 11.74, "B2GP-PLYP-D3(BJ)": 11.81, "CCSD(T)": 11.86}, {"member": "e⁻ + TaEtCl2 → TaEtCl⁺ (rearranged) + Cl + 2 e⁻", "note": "TaEtCl⁺ has 1 new Ta–C contact at a bonding distance (2.47 Å) and 1 new Ta–H contact at a bonding distance (2.07 Å). So this value isn't comparable with an intact ion's. The singlet of TaEtCl2 lies too close to its triplet to be sure of its spin.", "ωB97M-V": 11.69, "PBE0-D3(BJ)": 11.63, "r²SCAN-D4": 11.66, "B2GP-PLYP-D3(BJ)": 11.69, "CCSD(T)": 11.72}, {"member": "e⁻ + TaEtCl3 → TaEtCl2⁺ (rearranged) + Cl + 2 e⁻", "note": "TaEtCl2⁺ has 1 new Ta–C contact at a bonding distance (2.44 Å) and 1 new Ta–H contact at a bonding distance (2.03 Å). So this value isn't comparable with an intact ion's.", "ωB97M-V": 11.35, "PBE0-D3(BJ)": 11.26, "r²SCAN-D4": 11.28, "B2GP-PLYP-D3(BJ)": 11.31, "CCSD(T)": 11.3}, {"member": "e⁻ + TaEtCl4 → TaEtCl3⁺ (rearranged) + Cl + 2 e⁻", "note": "TaEtCl3⁺ has 1 new Ta–H contact at a bonding distance (2.30 Å). So this value isn't comparable with an intact ion's.", "ωB97M-V": 10.52, "PBE0-D3(BJ)": 10.48, "r²SCAN-D4": 10.52, "B2GP-PLYP-D3(BJ)": 10.53, "CCSD(T)": 10.54}], "agreement": {"margin": 0.05, "all methods": {"on_each_member's_sign": {"agree": 4, "disagree": 0}, "on_each_pair's_order": {"agree": 5, "disagree": 0, "too_close_to_tell": 1}}, "PBE0-D3(BJ) against ωB97M-V": {"on_each_member's_sign": {"agree": 4, "disagree": 0}, "on_each_pair's_order": {"agree": 5, "disagree": 0, "too_close_to_tell": 1}, "mean_difference": -0.12, "mean_absolute_difference_as_percent_of_the_mean_size": 1.1, "mean_absolute_difference_in_changes_between_members_as_percent_of_their_mean_size": 17.4}, "r²SCAN-D4 against ωB97M-V": {"on_each_member's_sign": {"agree": 4, "disagree": 0}, "on_each_pair's_order": {"agree": 6, "disagree": 0}, "mean_difference": -0.065, "mean_absolute_difference_as_percent_of_the_mean_size": 0.6, "mean_absolute_difference_in_changes_between_members_as_percent_of_their_mean_size": 11.6}, "B2GP-PLYP-D3(BJ) against ωB97M-V": {"on_each_member's_sign": {"agree": 4, "disagree": 0}, "on_each_pair's_order": {"agree": 6, "disagree": 0}, "mean_difference": -0.03, "mean_absolute_difference_as_percent_of_the_mean_size": 0.3, "mean_absolute_difference_in_changes_between_members_as_percent_of_their_mean_size": 7.6}, "CCSD(T) against ωB97M-V": {"on_each_member's_sign": {"agree": 4, "disagree": 0}, "on_each_pair's_order": {"agree": 6, "disagree": 0}, "mean_difference": -0.01, "mean_absolute_difference_as_percent_of_the_mean_size": 0.3, "mean_absolute_difference_in_changes_between_members_as_percent_of_their_mean_size": 6.7}}}, {"quantity": "the threshold at 0 K of dissociative attachment, with the electron on what remains, in eV", "methods_and_checks": ["A threshold is the least energy that an electron has to bring for the parts at rest, with no barrier or resonance calculated, and a negative one means that the step gives out energy. Single points in PySCF, in a triple-zeta basis with diffuse functions (quadruple zeta for CCSD(T)), on ωB97X-D3(BJ) structures, with a shared spin–orbit shift and, unless the value is vertical, zero-point energy. A member may never have been made. Each ion has the lowest form that any start reached. Other isomers weren't searched for, and may lie lower. Thresholds of attachment aren't checked against measurements."], "members": [{"member": "e⁻ + TaEtCl → TaEt⁻ + Cl", "note": "TaEtCl has 2 further Ta–H contacts at a bonding distance (2.09 Å). The methods disagree on the spin of TaEtCl: the quartet is lower in PBE0-D3(BJ), by up to 0.05 eV. The relaxed TaEtCl is taken as the doublet in every method. In the reference determinant of CCSD(T), TaEtCl is a mixture of spins (⟨S²⟩ is 1.05, against 0.75 for a pure doublet), which makes CCSD(T) less sure.", "ωB97M-V": 4.73, "PBE0-D3(BJ)": 4.6, "r²SCAN-D4": 4.76, "B2GP-PLYP-D3(BJ)": 4.8, "CCSD(T)": 4.53}, {"member": "e⁻ + TaEtCl2 → TaEtCl⁻ + Cl", "note": "The methods disagree on the spin of TaEtCl⁻: the singlet is lower in r²SCAN-D4, by up to 0.21 eV. The relaxed TaEtCl⁻ is taken as the triplet in every method. The singlet of TaEtCl2 lies too close to its triplet to be sure of its spin.", "ωB97M-V": 3.9, "PBE0-D3(BJ)": 4.13, "r²SCAN-D4": 4.33, "B2GP-PLYP-D3(BJ)": 4.02, "CCSD(T)": 3.83}, {"member": "e⁻ + TaEtCl3 → TaEtCl2⁻ + Cl", "note": "The methods disagree on the spin of TaEtCl2⁻: the quartet is lower in PBE0-D3(BJ) and r²SCAN-D4, by up to 0.13 eV. The relaxed TaEtCl2⁻ is taken as the doublet in every method.", "ωB97M-V": 3.57, "PBE0-D3(BJ)": 3.73, "r²SCAN-D4": 3.77, "B2GP-PLYP-D3(BJ)": 3.65, "CCSD(T)": 3.44}, {"member": "e⁻ + TaEtCl4 → TaEtCl3⁻ + Cl", "note": "The singlet of TaEtCl3⁻ lies too close to its triplet to be sure of its spin.", "ωB97M-V": 2.34, "PBE0-D3(BJ)": 2.52, "r²SCAN-D4": 2.7, "B2GP-PLYP-D3(BJ)": 2.68, "CCSD(T)": 2.49}], "agreement": {"margin": 0.05, "all methods": {"on_each_member's_sign": {"agree": 4, "disagree": 0}, "on_each_pair's_order": {"agree": 6, "disagree": 0}}, "PBE0-D3(BJ) against ωB97M-V": {"on_each_member's_sign": {"agree": 4, "disagree": 0}, "on_each_pair's_order": {"agree": 6, "disagree": 0}, "mean_difference": 0.11, "mean_absolute_difference_as_percent_of_the_mean_size": 4.8, "mean_absolute_difference_in_changes_between_members_as_percent_of_their_mean_size": 14.7}, "r²SCAN-D4 against ωB97M-V": {"on_each_member's_sign": {"agree": 4, "disagree": 0}, "on_each_pair's_order": {"agree": 6, "disagree": 0}, "mean_difference": 0.255, "mean_absolute_difference_as_percent_of_the_mean_size": 7.0, "mean_absolute_difference_in_changes_between_members_as_percent_of_their_mean_size": 18.1}, "B2GP-PLYP-D3(BJ) against ωB97M-V": {"on_each_member's_sign": {"agree": 4, "disagree": 0}, "on_each_pair's_order": {"agree": 6, "disagree": 0}, "mean_difference": 0.152, "mean_absolute_difference_as_percent_of_the_mean_size": 4.2, "mean_absolute_difference_in_changes_between_members_as_percent_of_their_mean_size": 11.3}, "CCSD(T) against ωB97M-V": {"on_each_member's_sign": {"agree": 4, "disagree": 0}, "on_each_pair's_order": {"agree": 6, "disagree": 0}, "mean_difference": -0.0625, "mean_absolute_difference_as_percent_of_the_mean_size": 3.8, "mean_absolute_difference_in_changes_between_members_as_percent_of_their_mean_size": 14.8}}}]}